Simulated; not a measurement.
{"formula": "Li5Tl2", "space_group": "R-3m", "property": "electron–phonon coupling and superconductivity", "method": {"name": "Harmonic phonons and their coupling to the electrons by linear response in r²SCAN, without spin–orbit coupling, and then the isotropic Eliashberg equations, with an assumed μ* of 0.13, the conventional value (arXiv:cond-mat/9604124), which we take at the phonons' root mean square energy", "program": "dft", "known_error": "In our tests on 39 superconductors it gave 0.3 to 5.5 times the measured transition temperature, and typically 1.3 times, on 20 its λ was typically 1.5 times the value inferred from experiment, and a few metals that hardly superconduct, or don't, got transitions of up to 12 K."}, "notes": ["The mesh of phonons stands for a supercell 13 Å wide. The electrons' smearing of 0.4 eV, with which the phonons were calculated, can hide a weak charge-density wave. For the sums over the Fermi surface, the phonons and their coupling were interpolated onto a much denser mesh.", "Spin–orbit coupling is left out, which may matter with Tl.", "Our own script gets the gap at 0 K, which is Δ and not 2Δ, from the isotropic transition by Mitrović's fit, the coherence length from that gap, and the penetration depth from λ and the plasma energy, as means over directions for a crystal without defects."], "caution": "Some of these results are doubtful; see the notes after them.", "structure": {"cell": {"a": 4.698, "c": 20.353}, "sites": [["Li", "3a", 0, 0, 0], ["Li", "6c", 0, 0, 0.146], ["Li", "6c", 0, 0, 0.2875], ["Tl", "6c", 0, 0, 0.4258]], "relaxed_in": "r²SCAN", "starting_structure": "a measured one from the Crystallography Open Database"}, "values": {"electron_phonon_coupling_lambda": 0.59, "lambda_by_the_element_that_moves": {"Li": 0.22, "Tl": 0.37}, "three_lowest_branches_share_of_lambda_percent": 39, "most_strongly_coupled_share_of_the_zone_that_gives_half_of_lambda_percent": 47, "superconducting_temperature_K": 1.3, "superconducting_temperature_at_other_mu_star_K": {"0.10": 2.0, "0.16": 0.81}, "superconducting_temperature_anisotropic_K": 1.4, "superconducting_temperature_by_mcmillans_formula_K": 1.7, "superconducting_temperature_by_allen_and_dynes_formula_K": 1.8, "superconducting_gap_meV": 0.2, "gap_spread_percent": 30, "london_penetration_depth_nm": 43, "coherence_length_nm": 560, "sommerfeld_coefficient_with_phonon_enhancement_mJ_per_K2_per_mol_of_formula_units": 8.6, "states_of_both_spins_at_fermi_level_per_eV_per_atom": 0.33, "plasma_energy_eV": 5.8, "root_mean_square_fermi_speed_1e6_m_per_s": 0.85, "coupling_weighted_logarithmic_mean_phonon_energy_meV": 9.8, "coupling_weighted_root_mean_square_phonon_energy_meV": 20, "lambda_times_mean_square_phonon_energy_meV2": 240, "phonon_energy_below_which_half_of_lambda_lies_meV": 5.9, "highest_phonon_energy_meV": 46}, "ground_state": {"method": "r²SCAN", "program": "dft", "energy_above_hull_meV_per_atom": 0, "magnetic_order": "none"}, "notes_on_the_results": {"notes": ["The anisotropic transition temperature is from equations that let the gap vary over the Fermi surface, and follow the density of states away from the Fermi level. At a quarter of that temperature, the middle 90% of the states at the Fermi level have gaps of 0.17 to 0.23 meV, a spread of 30% of their mean.", "With an eighth of the points on the mesh for the Fermi surface, λ comes out within 1%, and the transition within 0.1 K. The full mesh's density of states is within 3% of the converged one. The phonons' own mesh wasn't refined. At q = (0, 0, 1.5) and q = (0.5, 0, 0.5) in the reciprocal axes of the cell that is given, where a distortion would double the primitive cell, the phonons are merely interpolated, so an instability there could be missed."]}, "run_times": {"this_property": ["r²SCAN single point, 2 runs (7 atoms): 7 s (108 k-points) and 15 s (864 k-points) on 4 vCPUs (Intel Xeon).", "r²SCAN relaxation (7 atoms, 320 k-points, 4 steps): 15 s on 4 vCPUs (Intel Xeon).", "r²SCAN DFPT electron–phonon coupling with its ground state, Boltzmann resistivity and Eliashberg equations (7 atoms, 432 k-points, 16-point q-mesh, 8,192-point fine k- and q-mesh): 5.4 min on 60 vCPUs (Intel Xeon).", "Together these used 5.4 vCPU-hours."]}}